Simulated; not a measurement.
{"series": "the step X–H + H on an anion → bare X + H₂, in a cell of charge +1 (X is the site's own atom), at the dangling bonds in a stack of HfO₂ on GaAs(110)", "what_changes": "the site", "about": "These values are gathered from the members' own records, and the series may have further members that aren't given here. A pair of members is compared in the methods that have both. The methods disagree on it if two put it in opposite orders, each by more than any stated margin, and it's otherwise too close to tell if one is within that margin. Signs are counted likewise. A percentage is null where the mean size is within the margin. Agreement between methods doesn't show that they're right.", "quantities": [{"quantity": "the barrier from the start, in eV", "methods_and_checks": ["Plane-wave PAW DFT, with waves that fade out about a cutoff of 510 eV and end at 561, the one k-point (¼, ¼, ¼) and 0.01 eV of Gaussian smearing. A learned potential proposed each route, and r²SCAN and HSE06 each relaxed its ends and its elastic band, unless a member's note says otherwise. The other hybrids are single points on HSE06's path, and the other functionals on r²SCAN's. Each member has its own lowest route, so the partner atoms can differ, as well as what the series changes. A route has a start and an end. Each is this route's own local minimum, with the reactants or the products side by side, and their lowest form can lie well under it. A site alone was relaxed once from the clean stack's structure, with no search for lower forms. Against 10 measured activation energies of H₂'s reaction with dangling bonds and of the H's loss, with zero-point terms, HSE06 was 0.35 eV off on average (16% of their size). That missed our marks, but beat predicting no change between like cases. The others' mean misses were: HISS 0.36 eV (17%), r²SCAN 0.39 eV (18%). At the Si and Ge of a channel, its barriers counted from H₂ in the gas were on average 0.33 eV too low (21%), and its energies to free an H atom 0.48 eV too high (18%). Some of the measured barriers count from H₂ dissolved in the oxide, which could move that first error by 0.1 eV (6%) either way. Those are all in Si, SiGe, SiC or SiO₂, and no other material's, passivant's or step's energy was checked. For HfO₂ on GaAs(110), the HSE06 barrier for holes from GaAs into amorphous HfO₂, as a mean over its interfaces, is 0.92 eV (38%) over the median of 3 laboratories' measurements, which span 0.8 eV. For HfO₂ on GaAs(110), the HSE06 barrier for electrons from the valence edge of GaAs into amorphous HfO₂, as a mean over its interfaces, is 1.04 eV (32%) under one laboratory's measurement. On HfO₂ on GaAs(110): Its faces' As was allowed to bond to the film's metal but not to O, which sets a large dipole. One As atom there is threefold. In HSE06 the film's bands, and probably its defects' levels with them, lie 1.1 eV lower against the channel than on a cation-terminated (001) face, and the barrier for electrons is 1.0 eV in place of 2.1."], "members": [{"member": "a dangling bond on As, backed by three Ga, at H101, 1.3 Å into the GaAs from interface 1, the upper (110) face of GaAs under HfO₂", "note": "The two functionals' paths differ, so only the values on r²SCAN's, whose climbed top is the lower, are given here. In HSE06 As93 doesn't end bare, but bonded to Hf131 too. In HSE06 the program warned that an end may lie above its minimum, which would make the barrier from it too low. In HSE06 the path passes a well of at least 0.84 eV, so it is more than one step, and only one of its tops was climbed. In HSE06 the path dips at least 0.84 eV under its end on that side of the top, so the barrier from that dip is higher. HSE06's band came to another top than r²SCAN's, with an atom over 0.7 Å away. So their barriers differ by the route as well as by the functional, and the top's vibrations aren't those of HSE06's.", "r²SCAN": 1.54}, {"member": "a dangling bond on Ga, backed by three As, at H103, 1.0 Å into the GaAs from interface 1, the upper (110) face of GaAs under HfO₂", "note": "In r²SCAN another route's start, with the reactants placed otherwise, lies 0.18 eV under this one's, so the barrier from there is that much higher.", "HSE06": 0.55, "HISS": 0.65, "r²SCAN": 0.44}, {"member": "a dangling bond on Ga, backed by three As, at H104, 1.0 Å into the GaAs from interface 2, the lower (110) face of GaAs under HfO₂", "note": "In r²SCAN another route's start, with the reactants placed otherwise, lies 0.17 eV under this one's, so the barrier from there is that much higher.", "HSE06": 0.09, "HISS": 0.15, "r²SCAN": 0.04}], "agreement": {"margin": 0.05, "all methods": {"on_each_member's_sign": {"agree": 1, "disagree": 0, "too_close_to_tell": 1}, "on_each_pair's_order": {"agree": 1, "disagree": 0}}, "HSE06 against r²SCAN": {"on_each_member's_sign": {"agree": 1, "disagree": 0, "too_close_to_tell": 1}, "on_each_pair's_order": {"agree": 1, "disagree": 0}, "mean_difference": 0.08, "mean_absolute_difference_as_percent_of_the_mean_size": 33.3, "mean_absolute_difference_in_changes_between_members_as_percent_of_their_mean_size": 15.0}, "HISS against r²SCAN": {"on_each_member's_sign": {"agree": 1, "disagree": 0, "too_close_to_tell": 1}, "on_each_pair's_order": {"agree": 1, "disagree": 0}, "mean_difference": 0.16, "mean_absolute_difference_as_percent_of_the_mean_size": 66.7, "mean_absolute_difference_in_changes_between_members_as_percent_of_their_mean_size": 25.0}}}, {"quantity": "the reverse barrier, in eV", "methods_and_checks": ["Plane-wave PAW DFT, with waves that fade out about a cutoff of 510 eV and end at 561, the one k-point (¼, ¼, ¼) and 0.01 eV of Gaussian smearing. A learned potential proposed each route, and r²SCAN and HSE06 each relaxed its ends and its elastic band, unless a member's note says otherwise. The other hybrids are single points on HSE06's path, and the other functionals on r²SCAN's. Each member has its own lowest route, so the partner atoms can differ, as well as what the series changes. A route has a start and an end. Each is this route's own local minimum, with the reactants or the products side by side, and their lowest form can lie well under it. A site alone was relaxed once from the clean stack's structure, with no search for lower forms. Against 10 measured activation energies of H₂'s reaction with dangling bonds and of the H's loss, with zero-point terms, HSE06 was 0.35 eV off on average (16% of their size). That missed our marks, but beat predicting no change between like cases. The others' mean misses were: HISS 0.36 eV (17%), r²SCAN 0.39 eV (18%). At the Si and Ge of a channel, its barriers counted from H₂ in the gas were on average 0.33 eV too low (21%), and its energies to free an H atom 0.48 eV too high (18%). Some of the measured barriers count from H₂ dissolved in the oxide, which could move that first error by 0.1 eV (6%) either way. Those are all in Si, SiGe, SiC or SiO₂, and no other material's, passivant's or step's energy was checked. For HfO₂ on GaAs(110), the HSE06 barrier for holes from GaAs into amorphous HfO₂, as a mean over its interfaces, is 0.92 eV (38%) over the median of 3 laboratories' measurements, which span 0.8 eV. For HfO₂ on GaAs(110), the HSE06 barrier for electrons from the valence edge of GaAs into amorphous HfO₂, as a mean over its interfaces, is 1.04 eV (32%) under one laboratory's measurement. On HfO₂ on GaAs(110): Its faces' As was allowed to bond to the film's metal but not to O, which sets a large dipole. One As atom there is threefold. In HSE06 the film's bands, and probably its defects' levels with them, lie 1.1 eV lower against the channel than on a cation-terminated (001) face, and the barrier for electrons is 1.0 eV in place of 2.1."], "members": [{"member": "a dangling bond on Ga, backed by three As, at H103, 1.0 Å into the GaAs from interface 1, the upper (110) face of GaAs under HfO₂", "note": "In r²SCAN another route's start, with the reactants placed otherwise, lies 0.18 eV under this one's, so the barrier from there is that much higher.", "HSE06": 0.34, "HISS": 0.42, "r²SCAN": 0.3}, {"member": "a dangling bond on Ga, backed by three As, at H104, 1.0 Å into the GaAs from interface 2, the lower (110) face of GaAs under HfO₂", "note": "In r²SCAN another route's start, with the reactants placed otherwise, lies 0.17 eV under this one's, so the barrier from there is that much higher.", "HSE06": 0.5, "HISS": 0.55, "r²SCAN": 0.5}], "agreement": {"margin": 0.05, "all methods": {"on_each_member's_sign": {"agree": 2, "disagree": 0}, "on_each_pair's_order": {"agree": 1, "disagree": 0}}, "HISS against HSE06": {"on_each_member's_sign": {"agree": 2, "disagree": 0}, "on_each_pair's_order": {"agree": 1, "disagree": 0}, "mean_difference": 0.065, "mean_absolute_difference_as_percent_of_the_mean_size": 15.5, "mean_absolute_difference_in_changes_between_members_as_percent_of_their_mean_size": 18.7}, "r²SCAN against HSE06": {"on_each_member's_sign": {"agree": 2, "disagree": 0}, "on_each_pair's_order": {"agree": 1, "disagree": 0}, "mean_difference": -0.02, "mean_absolute_difference_as_percent_of_the_mean_size": 4.8, "mean_absolute_difference_in_changes_between_members_as_percent_of_their_mean_size": 25.0}}}, {"quantity": "the reaction energy, in eV", "methods_and_checks": ["Plane-wave PAW DFT, with waves that fade out about a cutoff of 510 eV and end at 561, the one k-point (¼, ¼, ¼) and 0.01 eV of Gaussian smearing. A learned potential proposed each route, and r²SCAN and HSE06 each relaxed its ends and its elastic band, unless a member's note says otherwise. The other hybrids are single points on HSE06's path, and the other functionals on r²SCAN's. Each member has its own lowest route, so the partner atoms can differ, as well as what the series changes. A route has a start and an end. Each is this route's own local minimum, with the reactants or the products side by side, and their lowest form can lie well under it. A site alone was relaxed once from the clean stack's structure, with no search for lower forms. Against 10 measured activation energies of H₂'s reaction with dangling bonds and of the H's loss, with zero-point terms, HSE06 was 0.35 eV off on average (16% of their size). That missed our marks, but beat predicting no change between like cases. The others' mean misses were: HISS 0.36 eV (17%), r²SCAN 0.39 eV (18%). At the Si and Ge of a channel, its barriers counted from H₂ in the gas were on average 0.33 eV too low (21%), and its energies to free an H atom 0.48 eV too high (18%). Some of the measured barriers count from H₂ dissolved in the oxide, which could move that first error by 0.1 eV (6%) either way. Those are all in Si, SiGe, SiC or SiO₂, and no other material's, passivant's or step's energy was checked. For HfO₂ on GaAs(110), the HSE06 barrier for holes from GaAs into amorphous HfO₂, as a mean over its interfaces, is 0.92 eV (38%) over the median of 3 laboratories' measurements, which span 0.8 eV. For HfO₂ on GaAs(110), the HSE06 barrier for electrons from the valence edge of GaAs into amorphous HfO₂, as a mean over its interfaces, is 1.04 eV (32%) under one laboratory's measurement. On HfO₂ on GaAs(110): Its faces' As was allowed to bond to the film's metal but not to O, which sets a large dipole. One As atom there is threefold. In HSE06 the film's bands, and probably its defects' levels with them, lie 1.1 eV lower against the channel than on a cation-terminated (001) face, and the barrier for electrons is 1.0 eV in place of 2.1."], "members": [{"member": "a dangling bond on Ga, backed by three As, at H103, 1.0 Å into the GaAs from interface 1, the upper (110) face of GaAs under HfO₂", "note": "In r²SCAN another route's start, with the reactants placed otherwise, lies 0.18 eV under this one's, so the barrier from there is that much higher.", "HSE06": 0.2, "HISS": 0.23, "r²SCAN": 0.13}, {"member": "a dangling bond on Ga, backed by three As, at H104, 1.0 Å into the GaAs from interface 2, the lower (110) face of GaAs under HfO₂", "note": "In r²SCAN another route's start, with the reactants placed otherwise, lies 0.17 eV under this one's, so the barrier from there is that much higher.", "HSE06": -0.41, "HISS": -0.4, "r²SCAN": -0.46}], "agreement": {"margin": 0.05, "all methods": {"on_each_member's_sign": {"agree": 2, "disagree": 0}, "on_each_pair's_order": {"agree": 1, "disagree": 0}}, "HISS against HSE06": {"on_each_member's_sign": {"agree": 2, "disagree": 0}, "on_each_pair's_order": {"agree": 1, "disagree": 0}, "mean_difference": 0.02, "mean_absolute_difference_as_percent_of_the_mean_size": 6.6, "mean_absolute_difference_in_changes_between_members_as_percent_of_their_mean_size": 3.3}, "r²SCAN against HSE06": {"on_each_member's_sign": {"agree": 2, "disagree": 0}, "on_each_pair's_order": {"agree": 1, "disagree": 0}, "mean_difference": -0.06, "mean_absolute_difference_as_percent_of_the_mean_size": 19.7, "mean_absolute_difference_in_changes_between_members_as_percent_of_their_mean_size": 3.3}}}]}